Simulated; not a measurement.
{"formula": "C2H5O5P", "space_group": "P2_12_12_1", "property": "Bader charges", "method": {"name": "r²SCAN+rVV10, with Bader's analysis of the density", "program": "our DFT code", "known_error": "In our tests on over 100 crystals, our DFT code's and VASP's mean charges of an element differed by 0.01 e in the median, and by about 0.3 e at most, in perchlorates, where our DFT code's match a calculation with all the electrons."}, "notes": ["Sites are numbered by element in the order of the structure's list, and are given only where an element's atoms differ by 0.05 e or more.", "A Bader charge is not an oxidation state: in a salt it's usually smaller, and in an alloy it also counts how the atoms share the space.", "Our own script averages the atoms' charges, and gives any maximum of the density on a bond between two like atoms of a non-metal or metalloid to those atoms.", "The remaining notes are on the crystal's structure and ground state.", "In a crystal of molecules, the gap in r²SCAN+rVV10 was typically 35 to 45% narrower than by G₀W₀ in our tests."], "structure": {"cell": {"a": 5.867, "b": 7.577, "c": 10.268}, "sites": [["C", "4a", 0.1641, 0.2501, 0.1057], ["C", "4a", 0.1626, 0.3262, 0.2407], ["H", "4a", -0.0008, 0.2956, 0.287], ["H", "4a", 0.126, 0.1184, 0.7779], ["H", "4a", 0.1426, 0.5349, 0.9873], ["H", "4a", 0.1598, 0.0326, 0.0104], ["H", "4a", 0.1813, 0.4694, 0.2367], ["P", "4a", 0.1187, 0.7641, 0.845], ["O", "4a", 0.1116, 0.2316, 0.7258], ["O", "4a", 0.1323, 0.6685, 0.9781], ["O", "4a", 0.1457, 0.9585, 0.8702], ["O", "4a", 0.1638, 0.3387, 0.0054], ["O", "4a", 0.1641, 0.0779, 0.1036]], "relaxed_in": "r²SCAN+rVV10", "starting_structure": "a measured one from the Crystallography Open Database"}, "values": {"mean_charges_e": {"C": 0.5, "H": 0.46, "P": 3.67, "O": -1.39}, "charges_of_unlike_sites_e": {"C1": 1.7, "C2": -0.7, "H1": 0.15, "H2": 0.68, "H3": 0.69, "H4": 0.67, "H5": 0.11, "O1": -1.47, "O2": -1.48, "O3": -1.52, "O4": -1.25, "O5": -1.23}, "mean_basin_volumes_Å3": {"C": 7.8, "H": 2.9, "P": 3.4, "O": 16.1}}, "ground_state": {"method": "r²SCAN+rVV10", "program": "our DFT code", "energy_above_hull_meV_per_atom": 110, "magnetic_order": "none"}, "notes_on_the_results": {"notes": ["The remaining notes are on the crystal's structure and ground state.", "Its volume ends 6% smaller than in the measured structure from which it began. The calculation leaves out thermal and zero-point expansion."]}, "run_times": {"this_property": ["Our DFT code, r²SCAN+rVV10 single point with Bader charges (52 atoms, 90 k-points): 32 s on 16 vCPUs (Intel Xeon)."]}}